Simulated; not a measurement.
{"property": "core-level binding energies and their shifts (XPS)", "surface": "amorphous SiO₂ with 4.1 OH per nm²", "species": "NbCl5 (niobium pentachloride), adsorbed whole. Its Nb is bonded to 1 O of the surface. It accepts 1 hydrogen bond.", "series": ["Core levels after adsorption of the compounds MCl5 on amorphous SiO₂ with 4.1 OH per nm², changing the central atom M", "Core levels after adsorption of NbCl5 on hydroxylated amorphous oxides, changing the oxide", "Core levels after adsorption of NbCl5 on hydroxylated SiO₂, changing its form and face", "Core levels after adsorption of NbCl5 on the metals, nitrides and oxides that meet in selective deposition, changing the surface"], "slab": "The slab was cut from a glass that the learned potential PET-MAD-S 1.6 quenched from the melt, and that r²SCAN+rVV10 relaxed to zero stress. Its lower part is held, and the cut bonds there are capped with H or OH. That potential chose which silanols to condense, and annealed the top, and r²SCAN+rVV10 then chose among several forms. Here its cell has 60 O, 29 Si, 12 H, Nb and 5 Cl in all, on 1.45 nm², which makes 0.69 of the added species per nm². This is one patch of 1.5 nm² of one glass, whose sites differ from each other and from other patches'. It has strained small rings, and hollows about 5 Å deep. The clean face is metastable, as a rearranged form of a slab of 101 atoms lies about 1.6 eV lower in r²SCAN+rVV10.", "definition": "A binding energy is the energy that takes one electron out of that atom's core shell, with the other electrons relaxed and the nuclei held, as in the main line of an X-ray photoelectron spectrum (XPS). It counts from the clean face's vacuum level, with the substrate's own lines held where they are on the clean face, as spectra are aligned in practice. A measured spectrum counts from the sample's Fermi level, and so lies several eV lower, so it's the distances between the lines here, the substrate's included, that compare with one. A shift is this line less the other, so that a positive one is a higher binding energy. Its initial-state part is the change in the depth of the shell's Kohn–Sham level without a hole, and its final-state part is the rest, which is negative where the hole is better screened. Satellites, multiplets and vibrations are left out.", "method": "Plane-wave PAW DFT in VASP 6.6.1, in r²SCAN, HSE06 and PBEsol, all on that one structure, with a cutoff of 450 eV, real-space projectors, Gaussian smearing of 0.05 eV, the Γ point, and the Coulomb kernel cut off across the vacuum. The PAW files are O, Si_GW, H, Nb_sv and Cl_GW. Each energy is the difference of two self-consistent total energies, with and without the hole (ΔSCF). The hole is spherical and has no spin, and the rest of the core is frozen. The runs have no spin. The electron leaves the slab. Our own classical correction turns the thin slab, with a hole in every cell, into a thick solid with one hole. It treats the hole as a charge in a layered dielectric (after Komsa and Pasquarello, Phys. Rev. Lett. 110, 095505, 2013), whose permittivity is the slab's own answer to a field in r²SCAN. With a hole the bands' fillings are held, with few or no empty bands, so VASP's warnings of too few bands and of their order are expected. The energy is minimised until a step gains under 3 meV, or for at most 16 steps (twice, if those still gain over 30), in PBEsol from the ground state's orbitals, and then in each other functional from the last one's. That aims at the state which grows out of the ground state, though where the hole pulls an empty level down, electrons can drift into it. Charges are Bader's, from critic2, and count the hole's own. They're only a rough guide to a shift, since a hole makes its atom's basin swell, and the border between two atoms of one element moves easily. So a species' gain of Bader electrons overstates what the hole draws from the slab, most of all where its atom is bonded to the surface. A bond here is a distance within about 0.4 Å of the sum of two covalent radii.", "scale": "The calculation gives only differences, so each functional is made to match one measured line of each element, which no shift depends on: Nb 3d5/2 at 202.3 eV from the Fermi level in niobium (as given by the X-Ray Data Booklet), with HSE06 made to match r²SCAN on NbCl5 gas instead; Cl 2p3/2 at 207.39 eV in HCl gas (as given by Beach, 1985); O 1s at 539.9 eV in H2O gas (as given by Ozaki et al., 2016); Si 2p3/2 at 107.1 eV in SiH4 gas (our estimate from the 107.3 eV that Ozaki et al., 2016 give for Si 2p, which we take for the doublet's centre). ", "known_errors": "Our lab check was on OH, water and small molecules on oxides, half of them on TiO₂. r²SCAN missed 14 measured shifts between two lines of one element in one sample by 0.30 eV on average, or 11% of their mean size (HSE06 by 0.31 eV and PBEsol by 0.29 eV), and by 1.1 at most, and had the right sign in 14 of the 14 of 0.2 eV or more. It missed 4 distances between lines of unlike elements by 0.34 eV on average, or 0.16% (HSE06 by 0.26 eV and PBEsol by 0.53 eV), and by 0.5 at most. That met our own marks. It had no case like this one, with such a species on this sort of substrate, so these values' errors may be larger. A transition metal's own line in a compound is less sure: r²SCAN missed 6 measured shifts of Ti, Cr, Fe and Co between gases by 0.45 eV on average, or 18% (HSE06 by 0.30 eV). The scale of Nb is set in a metallic crystal, and carries over to other materials less well. On such scales r²SCAN's binding energies of gases were off from measurements by -0.1 to +0.1 eV for Sn, -1.2 to -0.3 eV for Ti, -1.1 to -0.3 eV for Cr, +0.3 to +0.4 eV for Fe and +0.2 to +0.9 eV for Co (at most 0.3%), and no other element was tested. A distance between such a line and another element's has that error too, and shifts between like compounds should be surer. On the molecules by which we chose the PAW files, r²SCAN's shifts differed on average from those of all-electron PySCF, whose whole core relaxes, by 0.12 eV for Nb (5%; 2 molecules; 0.08 eV in the final-state part alone), 0.09 eV for Cl (3%; 7 molecules; 0.03 eV in the final-state part alone), 0.03 eV for O (2%; 8 molecules; 0.05 eV in the final-state part alone) and 0.18 eV for Si (7%; 6 molecules; 0.11 eV in the final-state part alone). In tests on a few insulators and semiconductors, a line moved by 0.03 eV on average and 0.16 at most with the holes twice as far apart, at the same coverage (21 holes, in PBEsol); by 0.03 eV on average and 0.10 at most with a thicker slab (9 holes, in PBEsol); by 0.01 eV on average and 0.08 at most with a finer k-mesh (15 holes, in PBEsol); by 0.03 eV on average and 0.13 at most with a cutoff of 600 eV and exact projectors (9 holes, in r²SCAN). Between our thin slabs of one compound, the distance of the substrate's own lines from each other varies by up to about 0.4 eV (0.7 in SrTiO₃). No shift of a surface species from a free molecule was checked against measurements, and such a one also has the error of the face's vacuum level. The lines are for this coverage, and include the field of the species in the other cells. In three PBEsol tests outside metals, a quarter of the coverage moved a line by 0.14 to 0.37 eV, or 14 to 27% of the species' change to the vacuum level. A line also depends on its structure: bonds 0.02 Å shorter moved one molecule's Hf 4f by 0.22 eV.", "substrate": {"about": "Its own lines are of a hole on one atom near the clean slab's middle, which is only 5 Å under its outermost atoms, moved by their initial-state shifts to the mean of that element's atoms there.", "binding_energy_eV": {"Si 2p3/2": {"r²SCAN": 108.86, "HSE06": 108.91, "PBEsol": 108.59}, "O 1s": {"r²SCAN": 538.2, "HSE06": 538.17, "PBEsol": 538.16}}, "standard_deviation_of_those_atoms'_levels_in_r²SCAN_eV": {"Si": 0.18, "O": 0.16}, "electronic_permittivity_in_the_slab's_middle_in_r²SCAN": 2.3, "change_of_the_vacuum_level_from_the_clean_face's_in_r²SCAN_eV": 0.32}, "lines": [{"line": "Nb 3d5/2", "atom": "Nb1", "which_is": "Nb in NbCl5, bonded to 5 Cl, and to O of the surface", "atoms_like_it_with_itself": 1, "bond_lengths_ang": {"Cl": [2.26, 2.3, 2.32, 2.33, 2.42], "surface O": [2.28]}, "height_over_the_clean_face's_outermost_heavy_atom_ang": 2.2, "binding_energy_eV": {"r²SCAN": 213.8, "HSE06": 213.85, "PBEsol": 213.15}, "shifts": [{"from": "free NbCl5's Nb bonded to 5 Cl", "eV": {"r²SCAN": -0.91, "HSE06": -0.86, "PBEsol": -0.98}, "initial-state_part_in_r²SCAN_eV": -0.24, "final-state_part_in_r²SCAN_eV": -0.67}], "in_r²SCAN": {"bader_charge_without_and_with_the_hole_e": [2.46, 2.21], "species'_gain_of_bader_electrons_with_the_hole": 0.13, "correction_for_the_hole's_images_already_included_eV": 2.59}}, {"line": "Cl 2p3/2", "atom": "Cl2", "which_is": "Cl in NbCl5, bonded to Nb", "atoms_like_it_with_itself": 4, "bond_lengths_ang": {"Nb": [2.33]}, "height_over_the_clean_face's_outermost_heavy_atom_ang": 1.6, "binding_energy_eV": {"r²SCAN": 204.48, "HSE06": 204.53, "PBEsol": 204.46}, "shifts": [{"from": "free NbCl5's Cl bonded to Nb (the mean of 5 such atoms, at 205.83 eV in r²SCAN, which lie from 205.43 to 206.10)", "eV": {"r²SCAN": -1.35, "HSE06": -1.35, "PBEsol": -1.37}, "initial-state_part_in_r²SCAN_eV": -0.69, "final-state_part_in_r²SCAN_eV": -0.66}], "in_r²SCAN": {"bader_charge_without_and_with_the_hole_e": [-0.51, 0.08], "species'_gain_of_bader_electrons_with_the_hole": 0.07, "range_of_the_like_atoms'_initial-state_shifts_from_this_one_eV": [-0.15, 0.14], "correction_for_the_hole's_images_already_included_eV": 2.56}}, {"line": "Cl 2p3/2", "atom": "Cl3", "which_is": "Cl in NbCl5, bonded to Nb", "atoms_like_it_with_itself": 1, "bond_lengths_ang": {"Nb": [2.26]}, "height_over_the_clean_face's_outermost_heavy_atom_ang": 4.4, "binding_energy_eV": {"r²SCAN": 205.05, "HSE06": 205.12, "PBEsol": 205.0}, "shifts": [{"from": "free NbCl5's Cl bonded to Nb (the mean of 5 such atoms, at 205.83 eV in r²SCAN, which lie from 205.43 to 206.10)", "eV": {"r²SCAN": -0.78, "HSE06": -0.76, "PBEsol": -0.84}, "initial-state_part_in_r²SCAN_eV": -0.14, "final-state_part_in_r²SCAN_eV": -0.64}], "in_r²SCAN": {"bader_charge_without_and_with_the_hole_e": [-0.45, 0.13], "species'_gain_of_bader_electrons_with_the_hole": 0.11, "correction_for_the_hole's_images_already_included_eV": 2.66}}, {"line": "O 1s", "atom": "O4", "which_is": "surface O bonded to H and Si, and to Nb of the species", "atoms_like_it_with_itself": 1, "bond_lengths_ang": {"H": [1.01], "Si": [1.64], "species Nb": [2.28]}, "hydrogen_bonds": ["donated to O, 1.53 Å from the H"], "height_over_the_clean_face's_outermost_heavy_atom_ang": -0.1, "binding_energy_eV": {"r²SCAN": 538.57, "HSE06": 538.6, "PBEsol": 538.5}, "shifts": [{"from": "the substrate's own line", "eV": {"r²SCAN": 0.37, "HSE06": 0.43, "PBEsol": 0.34}, "initial-state_part_in_r²SCAN_eV": 0.53, "final-state_part_in_r²SCAN_eV": -0.16}], "in_r²SCAN": {"bader_charge_without_and_with_the_hole_e": [-1.52, -0.9], "correction_for_the_hole's_images_already_included_eV": 2.44}}], "agreement_of_the_functionals": {"shifts_whose_sign_they_agree_on": 4, "shifts_whose_sign_they_disagree_on": 0, "their_mean_span": "0.08 eV, or 10% of the shifts' mean size"}, "clean_face's_top_atoms'_binding_energies_in_r²SCAN_eV": ["O bonded to H and Si, 0.0 Å deep: 537.80", "O bonded to H and Si, 0.4 Å deep: 538.92", "O bonded to 2 Si, 2.8 Å deep: 538.15"], "structure": {"about": "In Å, with z along the outward normal. The atoms with lines are numbered, and the rest of the species and the slab's nearest atoms follow.", "cell_ang": [[12.048, 0.0, 0.0], [-0.184, 12.041, 0.0], [0.0, 0.0, 25.0]], "atoms": ["Nb1 0.00 0.00 0.00", "Cl2 0.52 -2.19 -0.60", "Cl3 0.30 -0.28 2.22", "O4 -0.18 0.37 -2.24", "Cl 2.31 0.54 -0.49", "Cl -2.25 -0.47 -0.12", "Cl -0.41 2.28 0.08", "H 0.15 1.31 -2.46", "Si -0.12 -0.61 -3.56", "H 3.38 -1.08 -1.83", "O 0.95 2.53 -2.89", "O -0.39 0.35 -4.86", "O -1.28 -1.70 -3.43", "O 1.26 -1.46 -3.60", "H 1.80 2.44 -2.43", "O 3.69 -1.66 -2.53", "H 4.36 2.74 -1.87", "O 3.66 2.91 -2.51"]}, "run_times": ["the ground state of a slab in VASP, in PBEsol and then r²SCAN and then HSE06, with its answer to a field (107 atoms): 1,498 s on 16 vCPUs (AMD EPYC).", "a core hole of a slab in VASP, in PBEsol and then r²SCAN and then HSE06, 4 runs (107 atoms): 467 to 1,097 s each on 16 vCPUs (AMD EPYC, Intel Xeon)."]}